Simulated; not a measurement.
{"formula": "SiO2", "space_group": "Cc", "property": "band gap", "method": {"name": "HSE06, without phonons or spin–orbit coupling, but for the values that name the coupling", "program": "dft"}, "caution": "The crystal's structure or ground state is in some doubt; see the notes after the results.", "values": {"band_gap_eV": 7.5, "gap_type": "direct", "valence_top_at": "Γ", "conduction_bottom_at": "Γ", "least_direct_gap_eV": 7.5, "band_gap_with_spin_orbit_eV": 7.5}, "measured": ["Measured on SiO2 (hexagonal, P3121): band gap 8.9 eV (direct).", "Measured on SiO2 (α-quartz, P3121): band gap 8.9 eV.", "Measured on SiO2 (phase not stated): band gap 9.0 eV (indirect).", "Measured on SiO2 (P42/mnm): optical gap 8.75 eV (single crystal, 290 K, optical absorption threshold)."], "structure": {"cell": {"a": 5.057, "b": 8.607, "c": 8.279, "beta": 91.99}, "sites": [["Si", "4a", 0, 0.1255, 0], ["Si", "4a", 0.0026, 0.2103, 0.6257], ["O", "4a", 0.2988, 0.1554, 0.0672], ["O", "4a", 0.3003, 0.2716, 0.6038], ["O", "4a", 0.4401, 0.4424, 0.0177], ["O", "4a", 0.4638, 0.3282, 0.3129]], "relaxed_in": "r²SCAN", "starting_structure": "a calculated one from the Materials Project"}, "ground_state": {"method": "r²SCAN", "program": "dft", "energy_above_hull_meV_per_atom": 8, "band_gap_eV": 6.35, "magnetic_order": "none"}, "notes_on_the_results": {"notes": ["Spin–orbit coupling doesn't change the gap in r²SCAN on this structure, and so is taken not to change HSE06's.", "The remaining notes are on the crystal's structure and ground state.", "The crystal lies 8 meV per atom above another structure of this formula, a measured one (COD 9005017) in space group P3_221."], "on_the_method": {"known_error": "In our tests on 19 crystals other than halides to which it gave over 6 eV, HSE06 missed the measured gap, mostly an edge of absorption, by 0.65 eV on average, and was usually too narrow."}}, "run_times": {"this_property": ["HSE06 single point with band energies (12 atoms, 30 k-points, bands at 1 k-point): 21 s on 16 vCPUs (AMD EPYC).", "r²SCAN+SOC single point with band energies (12 atoms, 48 k-points, with a search for the band edges): 47 s on 16 vCPUs (AMD EPYC).", "Together these used 18 vCPU-minutes.", "Of these, the runs added for a study of the band edges with spin–orbit coupling used 13 vCPU-minutes."]}}